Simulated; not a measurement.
{"formula": "C24H22ClNO3", "space_group": "P1", "property": "refractive index and optical absorption", "method": {"name": "r²SCAN+rVV10 by independent particles, moved to HSE06's gap, without excitons, local fields, phonons or spin–orbit coupling", "program": "dft", "known_error": "In our tests on three crystals of molecules or rare-gas atoms the refractive index was 6 to 9% too high, partly because their relaxed cells are denser than the measured ones."}, "notes": ["Local fields, which are strong in a molecule or a molecular ion, would lower the index most along its bonds, and can halve the birefringence, though they hardly changed a carbonate's.", "The onsets rest on HSE06's gap, which is too narrow in such crystals, and leave out excitons, which lower a real edge and so take back much of that error, or reverse it. In our two tests, that gap lay 0.3 and 0.4 eV above the measured edge of absorption.", "Coordinates of k are in the reciprocal axes of the conventional cell.", "The remaining notes are on the crystal's structure and ground state.", "In a crystal of molecules, the gap in r²SCAN+rVV10 was typically 35 to 45% narrower than by G₀W₀ in our tests."], "values": {"refractive_index_at_long_wavelengths": 1.78, "electronic_permittivity": 3.17, "refractive_index_at_589_nm": 1.84, "refractive_index_at_589_nm_by_polarisation": {"at 32° from c": 1.69, "at 41° from a": 1.82, "at 50° from a": 2.0}, "birefringence_at_long_wavelengths": 0.257, "birefringence_at_589_nm": 0.31, "abbe_number": 16, "onset_of_direct_absorption_at_1_per_μm_eV": 3.6, "onset_above_band_gap_eV": 0.03, "onset_of_direct_absorption_at_10_per_μm_eV": 3.61, "direct_absorption_at_589_nm_per_μm": 0, "efficiency_of_an_ideal_solar_cell_0.5_μm_thick_by_direct_absorption_percent": 0.6}, "structure": {"cell": {"a": 6.294, "b": 8.864, "c": 9.443, "alpha": 107.01, "beta": 104.85, "gamma": 96.55}, "sites": [["C", "1a", 0, 0, 0], ["C", "1a", 0.0115, 0.194, 0.4816], ["C", "1a", 0.0375, 0.4897, 0.3783], ["C", "1a", 0.0594, 0.3498, 0.2548], ["C", "1a", 0.0794, 0.9137, 0.1217], ["C", "1a", 0.1871, 0.7824, 0.519], ["C", "1a", 0.1908, 0.1002, 0.9834], ["C", "1a", 0.2314, 0.6274, 0.4708], ["C", "1a", 0.2246, 0.3678, 0.1886], ["C", "1a", 0.24, 0.7256, 0.938], ["C", "1a", 0.2541, 0.816, 0.0901], ["C", "1a", 0.2825, 0.2569, 0.0655], ["C", "1a", 0.3608, 0.9149, 0.6038], ["C", "1a", 0.391, 0.6276, 0.907], ["C", "1a", 0.4239, 0.8046, 0.2121], ["C", "1a", 0.4527, 0.6065, 0.515], ["C", "1a", 0.5811, 0.8932, 0.6439], ["C", "1a", 0.5593, 0.6204, 0.0314], ["C", "1a", 0.5768, 0.7068, 0.1837], ["C", "1a", 0.6261, 0.7391, 0.6014], ["C", "1a", 0.8192, 0.0909, 0.0411], ["C", "1a", 0.8344, 0.3078, 0.6675], ["C", "1a", 0.885, 0.2007, 0.21], ["C", "1a", 0.9607, 0.0948, 0.3131], ["H", "1a", 0.0154, 0.7983, 0.4849], ["H", "1a", 0.1082, 0.7296, 0.8402], ["H", "1a", 0.2857, 0.105, 0.3096], ["H", "1a", 0.268, 0.0397, 0.8979], ["H", "1a", 0.3314, 0.4866, 0.2325], ["H", "1a", 0.3259, 0.0353, 0.6342], ["H", "1a", 0.3768, 0.557, 0.7888], ["H", "1a", 0.4239, 0.3094, 0.0374], ["H", "1a", 0.4352, 0.8708, 0.3309], ["H", "1a", 0.49, 0.4873, 0.4823], ["H", "1a", 0.7176, 0.9969, 0.7069], ["H", "1a", 0.7055, 0.6952, 0.2788], ["H", "1a", 0.6684, 0.0016, 0.0194], ["H", "1a", 0.6651, 0.2906, 0.6762], ["H", "1a", 0.7965, 0.72, 0.6311], ["H", "1a", 0.7357, 0.2399, 0.2347], ["H", "1a", 0.7735, 0.1611, 0.9641], ["H", "1a", 0.8151, -0.0014, 0.2836], ["H", "1a", 0.8885, 0.4303, 0.6704], ["H", "1a", 0.9532, 0.2839, 0.7612], ["H", "1a", 0.9194, 0.9031, 0.889], ["H", "1a", 0.9285, 0.8278, 0.1067], ["O", "1a", 0.195, 0.2681, 0.5691], ["O", "1a", 0.8205, 0.1954, 0.5189], ["O", "1a", 0.8577, 0.4948, 0.4072], ["N", "1a", 0.1436, 0.0208, 0.2813], ["Cl", "1a", 0.756, 0.5026, 0.9972]], "relaxed_in": "r²SCAN+rVV10", "starting_structure": "a measured one from the Crystallography Open Database"}, "ground_state": {"method": "r²SCAN+rVV10", "program": "dft", "energy_above_hull_meV_per_atom": 228, "magnetic_order": "none"}, "notes_on_the_results": {"notes": ["Every transition is moved up by 0.91 eV, which makes the least direct gap 3.60 eV, as in HSE06. The band gap in HSE06 is 3.57 eV, and without phonons nothing is absorbed between the two.", "The transition across r²SCAN+rVV10's least direct gap, at a point near k = (0.25, −0.08, 0.17), is weak: its Kane energy 2|p|²/m is 0.12 eV, as a mean over polarisations. The first transition at that point whose mean Kane energy is 1 eV or more lies 0.32 eV higher. But absorption is strong just above that gap, so the transition across the least direct gap doesn't describe the edge.", "The polarisations' onsets lie close together: their spread, from where one reaches 1 per μm to where all do, is 0.02 eV.", "Up to 11 eV, the mean ε₂, smoothed by 0.1 eV, has peaks of 4.0 at 3.9 eV, 1.1 at 4.7 eV, 4.2 at 6.3 eV and 1.4 at 7.7 eV.", "The remaining notes are on the crystal's structure and ground state.", "Its volume ends 7% smaller than in the measured structure from which it began. The calculation leaves out thermal and zero-point expansion."]}, "run_times": {"this_property": ["HSE06 single point with band energies (51 atoms, 36 k-points, bands at 9 k-points): 58 s on 32 vCPUs (AMD EPYC).", "r²SCAN+rVV10 single point with independent-particle optics (51 atoms, 45 k-points, 193 bands, k·p interpolation between the k-points): 50 s on 16 vCPUs (AMD EPYC).", "r²SCAN+rVV10 single point with independent-particle optics (51 atoms, 45 k-points, 1 k-point for the optics, 71 empty bands): 46 s on 16 vCPUs (AMD EPYC).", "Together these used 57 vCPU-minutes."]}}